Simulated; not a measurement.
{"formula": "Y2Cu2O5", "space_group": "Pna2_1", "property": "altermagnetism and spin splitting", "method": {"name": "r²SCAN", "program": "dft", "known_error": "Its classing of a given order agreed with a second analysis for all 137 antiferromagnets in our tests, and r²SCAN overstated the largest splitting by 40% in the one metal that we set against photoemission (Yang et al., arXiv:2405.12575)."}, "notes": ["In the calculated order, spins are parallel out to 5.44 Å, and opposed in all of the Cu1–Cu2 pairs at 5.74 Å and in all at 5.89 Å. An element's sites are numbered as they come in the structure. The real crystal's pattern can be another.", "A mean splitting is over a k-mesh with points where symmetry allows no splitting, which in our tests made it typically 5% too low, and can hide most of a small one.", "The search can miss an order that alternates from cell to cell, which would be no altermagnet. In our tests on 166 altermagnets that such a search had put below all other sorts of order, a missed one cut that lead by over 25% in a quarter of them, and lay below the altermagnet in two.", "The remaining notes are on the crystal's structure and ground state.", "r²SCAN can choose the wrong magnetic order, or give one to a crystal that really has none."], "caution": "The crystal's structure or ground state is in some doubt; see the notes after the results.", "values": {"is_altermagnet": true, "largest_spin_moment_within_a_sphere_μB": 0.64, "wave_type": "d", "mean_splitting_in_the_top_1_eV_of_filled_states_eV": 0.003, "mean_splitting_in_the_bottom_1_eV_of_empty_states_eV": 0.0, "largest_splitting_in_those_filled_states_eV": 0.033, "is_clearly_below_other_sorts_of_order": false, "best_other_order_less_best_altermagnet_meV_per_magnetic_atom": 0.4}, "structure": {"cell": {"a": 10.804, "b": 3.506, "c": 12.451}, "sites": [["Y", "4a", 0.0429, 0.2203, 0], ["Y", "4a", 0.2074, 0.2194, 0.3281], ["Cu", "4a", 0.0116, 0.34, 0.7161], ["Cu", "4a", 0.2378, 0.1556, 0.6125], ["O", "4a", 0.075, 0.7264, 0.3545], ["O", "4a", 0.0725, 0.2775, 0.5666], ["O", "4a", 0.1248, 0.3467, 0.1641], ["O", "4a", 0.1754, 0.7234, 0.9743], ["O", "4a", 0.1768, 0.2164, 0.7625]], "relaxed_in": "r²SCAN", "starting_structure": "a measured one from the Crystallography Open Database"}, "ground_state": {"method": "r²SCAN", "program": "dft", "energy_above_hull_meV_per_atom": 31, "magnetic_order": "antiferromagnetic"}, "notes_on_the_results": {"notes": ["It is an altermagnet, of d-wave type. No translation or inversion takes one spin's atoms to the other's, but a twofold screw rotation does. So the two spins' bands are split, with a sign that changes across two surfaces through Γ. Of the orders that were searched, the best that isn't an altermagnet lies 0.7 meV per Cu higher. Some planes of its magnetic atoms lie 4.9 Å apart, and with the spins reversed in every other period across those it would be no altermagnet. With no atom moved, that order lies within 0.5 meV per Cu of it, which is too close to rank. The energy that is given for the best other order counts that one too.", "The splittings leave out spin–orbit coupling, and are between each band and the same band of the other spin at its k-point. The largest splitting found in the top 1 eV of the filled states is 0.033 eV, between −0.43 and −0.39 eV from the valence top, at a point near k = (0.33, 0.06, 0.25). Bands are paired in order of energy, which understates a splitting where they cross. Here k is in the reciprocal axes of the conventional cell.", "The remaining notes are on the crystal's structure and ground state.", "Without a U, the gap in r²SCAN of a compound with moments on an open d shell can be several times too narrow."]}, "run_times": {"this_property": ["r²SCAN single point, 2 runs (spin-polarised): 30 s (36 atoms, 32 k-points) and 57 s (72 atoms, 16 k-points) on 16 vCPUs (AMD EPYC)."]}}